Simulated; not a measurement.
{"stack_from_the_bottom_up": "W(110) | WSi2(110)", "subject": "The electrical resistance and the adhesion of a clean, sharp join of two conductors, as at the floor of a via in a chip's wiring.", "series": ["Sharp joins with W(110) (what changes is the other conductor, and with it the match of the lattices)", "Sharp joins with WSi2(110) (what changes is the other conductor, and with it the match of the lattices)"], "method": {"structure": "Plane-wave PAW r²SCAN in our DFT code, at 0 K, with a smooth cutoff centred on 450 eV and no spin–orbit coupling. The slab has 110 atoms and 71 Å², with vacuum beyond it and a dipole correction. Its crystals share one plane lattice, at which each bulk was relaxed along the normal. Each lead's outer planes keep that bulk's spacing, and the upper ones move as one block. The rest was relaxed with 12 k-points in the plane and 0.2 eV of Gaussian smearing, without spin.", "search": "The learned potentials PET-MAD-XS and PET-MAD proposed forms, in 360 relaxations and short anneals. Those varied each crystal's translation and twin, and the number of each lead's atoms at its face (by whole formula units), which come from or go to its bulk. 2 of 2 independent searches ended within 0.01 J/m² of PET-MAD's lowest. r²SCAN relaxed 2 forms, and the lowest that kept both leads' crystals whole is given. The faces, their terminations and orientation, and the repeat were chosen, and not searched. The interfaces were kept sharp, so mixing and reaction weren't tried.", "resistance": "Landauer transmission at zero bias between two semi-infinite perfect crystals, from plane-wave PAW DFT in our DFT code, in r²SCAN, PBEsol, LAK (the meta-GGA of Lebeda, Aschebrock and Kümmel) and PBEsol+SOC (with spin–orbit coupling), all on one structure. The junction's potential comes from a slab of 220 atoms, with about 15 Å or more of each crystal, k-points that span 38 Å or more, a Gaussian smearing of 0.1 eV and no search for lower electronic states. Each crystal's potential comes from a bulk run of its own. The plane waves fade out smoothly around 330 eV in r²SCAN, 330 eV in PBEsol, 570 eV in LAK and 330 eV in PBEsol+SOC. The conductance per area, G, is averaged over the electrons' energies at 300 K, with the atoms at rest, and is summed over 1,227 inequivalent k-points in r²SCAN, which the program refined. With G₁ and G₂ the perfect crystals' ballistic conductances, the specific resistance is 1/G − (1/G₁ + 1/G₂)/2, a formula that takes the arriving electrons' directions to be randomised. 1 fΩ m² is 10⁻¹⁵ Ω m².", "adhesion": "The work of adhesion parts two materials. A bare lead is left with a perfect, pure face, for which any atoms come from or go to its bulk. Each half keeps the stack's plane lattice, and was shaken and relaxed by r²SCAN, with no search for reconstructions. The energies are single points with 26 k-points and 0.15 eV of smearing, extrapolated to none, each with a search for lower electronic states, which tries other magnetic orders in r²SCAN only. PBEsol and RPBE use r²SCAN's structures, scaled evenly to their own mean volume of the two leads."}, "checks_and_errors": {"resistance": "This method missed its lab check. On sharp joins of 27 pairs of elemental metals, the main method differed from the resistances measured in cold, mostly sputtered multilayers by a factor of 1.8 on average, with 16 too high, and several off by over threefold. A magnet counted by a quarter of the sum of its two spins' resistances. Without the 4 pairs that mix most in those samples the mean factor was 1.6. Where two pairs' measurements differ by over 75%, it ordered them rightly 83% of the time. Through a layer of h-BN it was many orders of magnitude under the one measurement, whose transferred sheet may not have been in clean contact. We found no usable measurement for a conducting liner, a residue or a compound's join. As a second code, SIESTA with TBtrans repeated 88 of our smaller junctions in PBEsol, on the same structures and by the same formula. Of those, 53 had a liner or residue, and 81 were drawn at random. It gave no result on 2 more. It hadn't finished 2 more. Our DFT code's whole resistance differed from SIESTA's by a median 1.9%, and by at most 17%.", "adhesion": "Works of adhesion missed our lab check, on 12 similar pairs, nearly all with Cu. Clean cells at 0 K differed from the measurements, most of which were made hot, by 99% of their size on average (10 too high).", "our_tests_of_these_stacks": "In 12 stacks, longer leads with refined k-points moved the resistance by under 4%, but by 9% through graphene. In eight, denser k-points moved the work by under 1%. Relaxing 4 Å more of each lead moved the work by up to 3%, and the resistance by up to 4% in six joins and by 5, 9 and 21% through three crystalline films. In 12 joins drawn at random, a search of twice the effort from another seed found a form over 0.01 J/m² lower once, by 0.02 J/m². Another orientation can change both values far more. ", "limits": "A real join is often rough, mixed or contaminated. A small repeat has no widely spaced misfit dislocations, and fixes the crystals' orientation and strain."}, "layers_in_r²SCAN": {"lower W": {"crystal": "bcc", "surface_cells": 10, "principal_strains_in_the_plane_percent": [0.4, -0.5], "strain_along_the_normal_percent": 0.0}, "upper WSi2": {"crystal": "C11b", "surface_cells": 4, "principal_strains_in_the_plane_percent": [0.5, -0.4], "strain_along_the_normal_percent": 0.0, "least_angle_between_its_closest_rows_and_those_of_the_crystal_below_deg": 5}, "atoms_added_to_the_lower_and_the_upper_lead's_perfect_face": [0, 0]}, "resistance": {"by_method": {"r²SCAN": {"specific_resistance_fOhm_m2": 10.4, "conductance_per_fOhm_m2": 0.0676, "perfect_crystal's_ballistic_conductance_per_fOhm_m2": {"lower W": 0.804, "upper WSi2": 0.132}, "percent_of_channels_reflected": {"lower W": 91.6, "upper WSi2": 48.7}, "percent_that_must_reflect_for_want_of_a_channel_at_the_same_wavevector_of_this_cell": {"lower W": 84.0, "upper WSi2": 0.0}, "program's_estimate_of_the_k_sum's_error_in_the_conductance_percent": 0.8}, "PBEsol": {"specific_resistance_fOhm_m2": 9.86, "conductance_per_fOhm_m2": 0.07113, "perfect_crystal's_ballistic_conductance_per_fOhm_m2": {"lower W": 0.886, "upper WSi2": 0.137}, "percent_of_channels_reflected": {"lower W": 92.0, "upper WSi2": 48.3}, "percent_that_must_reflect_for_want_of_a_channel_at_the_same_wavevector_of_this_cell": {"lower W": 85.0, "upper WSi2": 0.0}, "program's_estimate_of_the_k_sum's_error_in_the_conductance_percent": 0.7}, "LAK": {"specific_resistance_fOhm_m2": 11.2, "conductance_per_fOhm_m2": 0.0634, "perfect_crystal's_ballistic_conductance_per_fOhm_m2": {"lower W": 0.699, "upper WSi2": 0.129}, "percent_of_channels_reflected": {"lower W": 90.9, "upper WSi2": 50.9}, "percent_that_must_reflect_for_want_of_a_channel_at_the_same_wavevector_of_this_cell": {"lower W": 82.0, "upper WSi2": 0.0}, "program's_estimate_of_the_k_sum's_error_in_the_conductance_percent": 0.8}, "PBEsol+SOC": {"specific_resistance_fOhm_m2": 11.1, "conductance_per_fOhm_m2": 0.06464, "perfect_crystal's_ballistic_conductance_per_fOhm_m2": {"lower W": 0.755, "upper WSi2": 0.133}, "percent_of_channels_reflected": {"lower W": 91.4, "upper WSi2": 51.5}, "percent_that_must_reflect_for_want_of_a_channel_at_the_same_wavevector_of_this_cell": {"lower W": 82.0, "upper WSi2": 0.0}, "change_in_the_resistance_on_every_other_k_point_percent": -4.2}}, "range_across_methods_as_percent_of_their_mean": 12.5, "what_it_adds_to_a_via_of_10_by_10_nm_in_r²SCAN_ohm": 104, "specific_resistance_if_the_join_scattered_every_electron_at_random_from_r²SCAN's_leads_fOhm_m2": 4.41}, "adhesion": {"lower W | upper WSi2": {"work_of_adhesion_J_m2": {"r²SCAN": 4.71, "PBEsol": 4.96, "RPBE": 4.14}, "work_functions_of_the_parted_faces_in_r²SCAN_eV": {"lower half": 4.83, "upper half": 4.24}}}, "with_copper_for_comparison": {"Cu(111) | W(110)": {"specific_resistance_fOhm_m2": {"r²SCAN": 3.02, "PBEsol": 2.52, "LAK": 4.1, "PBEsol+SOC": 2.96}, "work_of_adhesion_J_m2": {"r²SCAN": 3.84, "PBEsol": 4.06, "RPBE": 3.1}}, "Cu(111) | WSi2(110)": {"specific_resistance_fOhm_m2": {"r²SCAN": 11.6, "PBEsol": 10.9, "LAK": 11.8, "PBEsol+SOC": 11.1}, "work_of_adhesion_J_m2": {"r²SCAN": 3.0, "PBEsol": 3.28, "RPBE": 2.36}}}, "bonds_and_charges_in_r²SCAN": {"lower W | upper WSi2": {"spacing_of_the_two_first_layers_A": 2.31, "their_ranges_of_heights_A": [0.17, 0.19], "pairs_of_the_two_materials": {"W-Si": {"shortest_A": 2.59, "within_3.07_A": {"per_nm2": 28.2, "mean_A": 2.75}}, "W-W": {"shortest_A": 2.73, "within_3.48_A": {"per_nm2": 16.9, "mean_A": 2.94}}}, "atoms_at_the_interface": {"lower W": {"W": {"atoms": 10, "mean_bader_charge_e": 0.1}}, "upper WSi2": {"W": {"atoms": 4, "mean_bader_charge_e": 0.04}, "Si": {"atoms": 8, "mean_bader_charge_e": -0.18}}}}, "the leads' deeper relaxed planes": {"lower W": {"W": {"atoms": 20, "mean_bader_charge_e": 0.01}}, "upper WSi2": {"W": {"atoms": 8, "mean_bader_charge_e": 0.13}, "Si": {"atoms": 16, "mean_bader_charge_e": -0.05}}}, "net_bader_charge_e_per_nm2": {"lower W": 1.6, "upper WSi2": -1.6}}, "notes": ["In r²SCAN, PBEsol, LAK and PBEsol+SOC: a crystal has few channels. "], "structure": {"about": "The relaxed slab. Its first 20 atoms and its next 24 are perfect crystal, which the lower and the upper lead continue.", "cell_A": [[4.4981, 0.0, 0.0], [-0.0547, 15.7733, 0.0], [0.0, 0.0, 34.0]], "atoms_A": [["W", -0.033, 9.464, 8.741], ["W", 2.222, 7.887, 8.741], ["W", -0.022, 6.309, 8.741], ["W", 2.233, 4.732, 8.741], ["W", -0.011, 3.155, 8.741], ["W", 2.244, 1.577, 8.741], ["W", 0.0, 0.0, 8.741], ["W", 2.2, 14.196, 8.741], ["W", -0.044, 12.619, 8.741], ["W", 2.211, 11.041, 8.741], ["W", -0.027, 7.887, 6.5], ["W", 2.227, 6.309, 6.5], ["W", -0.016, 4.732, 6.5], ["W", 2.238, 3.155, 6.5], ["W", -0.005, 1.577, 6.5], ["W", 2.249, 0.0, 6.5], ["W", -0.049, 14.196, 6.5], ["W", 2.205, 12.619, 6.5], ["W", -0.038, 11.041, 6.5], ["W", 2.216, 9.464, 6.5], ["W", 2.214, 10.253, 24.598], ["W", -0.049, 14.197, 24.598], ["W", 2.241, 2.367, 24.598], ["W", -0.022, 6.31, 24.598], ["Si", 2.195, 12.875, 24.598], ["Si", 4.485, 1.045, 24.598], ["Si", 2.222, 4.989, 24.598], ["Si", 4.457, 8.932, 24.598], ["Si", -0.03, 11.575, 24.598], ["Si", 2.205, 15.518, 24.598], ["Si", -0.003, 3.688, 24.598], ["Si", 2.232, 7.632, 24.598], ["W", 1.082, 12.225, 26.869], ["W", 3.372, 0.395, 26.869], ["W", 1.11, 4.338, 26.869], ["W", 3.345, 8.282, 26.869], ["Si", 1.063, 14.847, 26.869], ["Si", 3.353, 3.017, 26.869], ["Si", 1.091, 6.96, 26.869], ["Si", 3.326, 10.904, 26.869], ["Si", 3.336, 13.547, 26.869], ["Si", 1.128, 1.717, 26.869], ["Si", 3.364, 5.66, 26.869], ["Si", 1.101, 9.603, 26.869], ["W", -0.049, 14.196, 15.558], ["W", 2.248, 12.61, 15.456], ["W", 0.047, 11.022, 15.419], ["W", 2.294, 9.473, 15.415], ["W", 0.001, 7.89, 15.455], ["W", 2.227, 6.309, 15.589], ["W", 4.453, 4.729, 15.455], ["W", 2.16, 3.146, 15.415], ["W", 4.407, 1.597, 15.418], ["W", 2.206, 0.008, 15.456], ["W", -0.014, 12.617, 13.228], ["W", 2.249, 11.045, 13.203], ["W", 0.002, 9.459, 13.203], ["W", 2.249, 7.882, 13.227], ["W", -0.022, 6.309, 13.242], ["W", 2.205, 4.736, 13.227], ["W", 4.453, 3.16, 13.203], ["W", 2.205, 1.574, 13.203], ["W", 4.468, 0.002, 13.228], ["W", 2.2, 14.196, 13.236], ["W", -0.018, 11.042, 10.984], ["W", 2.234, 9.462, 10.986], ["W", -0.017, 7.884, 10.987], ["W", 2.227, 6.309, 10.99], ["W", 4.471, 4.735, 10.987], ["W", 2.22, 3.157, 10.986], ["W", 4.472, 1.577, 10.984], ["W", 2.237, -0.003, 10.987], ["W", -0.049, 14.196, 10.989], ["W", 2.217, 12.622, 10.987], ["W", 1.189, 4.325, 17.87], ["W", 3.266, 8.295, 17.87], ["W", 1.003, 12.265, 17.864], ["W", 3.452, 0.355, 17.864], ["Si", 1.041, 7.01, 17.781], ["Si", 3.21, 10.932, 17.68], ["Si", 1.126, 14.835, 17.796], ["Si", 3.472, 3.025, 17.677], ["Si", 3.413, 5.61, 17.781], ["Si", 0.983, 9.595, 17.677], ["Si", 3.274, 13.559, 17.796], ["Si", 1.244, 1.688, 17.68], ["W", -0.022, 6.31, 20.063], ["W", 2.191, 10.255, 20.061], ["W", -0.049, 14.197, 20.088], ["W", 2.264, 2.365, 20.061], ["Si", 4.445, 8.938, 20.047], ["Si", 2.185, 12.873, 20.066], ["Si", 0.022, 1.055, 20.052], ["Si", 2.25, 4.988, 20.064], ["Si", 2.205, 7.632, 20.064], ["Si", 4.432, 11.565, 20.052], ["Si", 2.214, 15.52, 20.066], ["Si", 0.009, 3.682, 20.047], ["W", 3.341, 8.28, 22.335], ["W", 1.073, 12.223, 22.342], ["W", 3.382, 0.397, 22.342], ["W", 1.114, 4.34, 22.335], ["Si", 3.319, 10.905, 22.32], ["Si", 1.071, 14.851, 22.331], ["Si", 3.365, 3.015, 22.323], ["Si", 1.092, 6.964, 22.332], ["Si", 1.09, 9.605, 22.323], ["Si", 3.329, 13.543, 22.331], ["Si", 1.136, 1.715, 22.32], ["Si", 3.363, 5.656, 22.332]]}, "run_times": ["r²SCAN relaxation of a bulk crystal, in our DFT code (1 atoms): 5 s on 8 vCPUs (AMD EPYC).", "r²SCAN relaxation of a bulk crystal, in our DFT code (3 atoms): 17 s on 16 vCPUs (AMD EPYC).", "r²SCAN relaxation of the bulk crystals on their common plane lattice, in our DFT code (3 atoms): 68 s on 16 vCPUs (AMD EPYC).", "search for the stack's forms with the learned potentials PET-MAD-XS and PET-MAD, 2 runs (110 atoms): 430 to 569 s each on 16 vCPUs (AMD EPYC).", "r²SCAN relaxation of the stack, in our DFT code, 2 runs (110 atoms): 19 to 22 s each on one H200.", "r²SCAN single point, in our DFT code, 3 runs (50 to 110 atoms): 20 to 38 s each on one H200.", "r²SCAN relaxation of one of the parted halves, in our DFT code, 2 runs (50 to 60 atoms): 8 s each on one H200.", "PBEsol relaxation of a bulk crystal, in our DFT code (1 atoms): 4 s on 8 vCPUs (AMD EPYC).", "PBEsol relaxation of a bulk crystal, in our DFT code (3 atoms): 21 s on 16 vCPUs (AMD EPYC).", "PBEsol single point, in our DFT code, 3 runs (50 to 110 atoms): 13 to 23 s each on one H200.", "RPBE relaxation of a bulk crystal, in our DFT code (1 atoms): 5 s on 8 vCPUs (AMD EPYC).", "RPBE relaxation of a bulk crystal, in our DFT code (3 atoms): 21 s on 16 vCPUs (AMD EPYC).", "RPBE single point, in our DFT code, 3 runs (50 to 110 atoms): 14 to 22 s each on one H200.", "r²SCAN transmission in our DFT code, 2 runs (220 atoms): 81 to 786 s each on one H200.", "PBEsol transmission in our DFT code, 2 runs (220 atoms): 78 to 712 s each on one H200.", "LAK transmission in our DFT code, 2 runs (220 atoms): 110 to 823 s each on one H200.", "PBEsol+SOC transmission in our DFT code (220 atoms): 438 s on one H200."]}